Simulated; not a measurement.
{"title": "CF₃I breaking its C–I bond, on bare rutile TiO₂(110)", "sort": "an etchant's dissociation", "process": "chemical etching, by neutral molecules or atoms in a vacuum, with no ions, light or solvent", "equation": "the surface + CF₃I(g) → CF₃ (on 1 O and 1 Ti) + I (on 1 Ti)", "notation": "A star marks an atom that is bound to the rest of the solid, a dot a dangling bond, and (g) one molecule or atom in the gas.", "surface": "bare rutile TiO₂(110).", "molecules": ["CF₃I, trifluoroiodomethane"], "series": [{"series": "A molecule breaks one of its bonds on a bare surface (the surface: bare rutile TiO₂(110))", "what_changes": "the etchant", "here": "CF₃I"}, {"series": "A molecule breaks one of its bonds on a bare surface (the etchant: CF₃I)", "what_changes": "the surface and its site", "here": "bare rutile TiO₂(110)"}], "method": {"slab": "The slab was cut from the bulk crystal, with 3 trilayers, of which the lowest is held. Its back has split water, which stands in for the crystal below. For this record DFT relaxed all but the 54 held atoms of the slab's 126 (Ti₃₆H₁₂O₇₈), in a periodic cell of 10.97 by 10.97 Å at 72° (1.15 nm²) that is 27.5 Å high.", "dft": "Plane-wave PAW DFT, with a cutoff of 570 eV (around which the plane waves fade out), a 2×2 mesh of k-points shifted from Γ by 0.5 and 0.5 of a step, Gaussian smearing of 0.01 eV and a dipole correction. Each gas is one molecule in a box, at the same cutoff. Structures were converged on r²SCAN+rVV10's own forces, to 0.03 eV/Å unless a doubt says otherwise, by our optimiser, in which a learned potential only chooses the next point. Each energy is then a single point with a search for lower electronic states, magnetic ones included. The values in HSE06-D3(BJ), rev-vdW-DF2 and RPBE are such single points on r²SCAN+rVV10's structures, and not those methods' own minima or saddles. RPBE has no dispersion term, so can put a state that dispersion binds, as it does a large adsorbed molecule, far too high.", "search": "Paths were searched with the potential PET-MAD (PET-MAD-S 1.6, learned from r²SCAN without spin), with D3(BJ) added. From 1 choice of reacting atoms it relaxed 95 poses with the bonds half made, tried to climb from 2 of them to saddles, and drove the bonds from 10 other starts, and found 12 paths, repeats included. 3 of the lowest paths were then tried in DFT. The record gives one that runs downhill from the gas if there is one, and otherwise the lowest, preferring those without side reactions. Each saddle has a negative curvature in DFT, and was followed down on both sides. A lower path, or another reaction altogether, may exist. Any barrier between the gas and the path's start wasn't searched for in DFT. Beside those counts, a second search from 21 new starts, with another learned potential, offered DFT two further paths. The path that is given came from it. The lowest product was sought from poses of the whole gas, and then by 426 relaxations in another learned potential, with the fragments set down at random sites or as in like cases' products. DFT relaxed 2 of the forms that those searches gave. The times that are listed leave out those searches' runs on the potentials.", "zero_point_terms": "They are harmonic, from the vibrations of 14 atoms at and around the reacting bonds, with all the others held.", "warnings": "The optimiser's points go through the program's interface for dynamics, which can warn of a trajectory's energy whenever the search jumps to an unrelated structure. A real change of electronic state at a given structure shows against its single point, and is then listed as a doubt."}, "known_errors": ["This sort of step hasn't been checked against measurements. Where 17 saddles from the same search were set against experiments, mostly for small molecules on silicon and metals, r²SCAN+rVV10's energy from the gas was off by 0.38 eV on average (70% of their mean size), and too low in 16.", "In a random 44 steps with a whole barrier, a harder search from another seed moved that by a mean 0.04 eV (3%), and lowered no highest saddle by over 0.05 eV, but in two it found only a barrier 0.3 or 0.5 eV (5 or 48%) higher. Of eight with a partial or stray path, it lowered one by 1.05 eV (75% of those barriers' mean). Of 11 with no barrier, it gave a saddle in one. ", "Energies are electronic ones, extrapolated to no smearing, with no zero-point, thermal or entropy terms and no spin–orbit coupling. They hold for this slab and coverage, and the slab's size wasn't varied for this case.", "The usual search tries only some starts, at nearby pairs of sites, so for a dissociation it can miss a much easier route, such as an attack from another side or by a farther atom."], "doubts": ["Some of these results are doubtful; see the notes after them."], "reacting_bonds": {"mechanism_searched": "One C–I bond parts. The halves were drawn towards open atoms of the surface, but are free to end anywhere, or to part further.", "site_and_mechanism": "with I drawn to Ti and C to O", "bonds_to_break": ["I131–C127"], "pairs_that_the_search_drew_together": ["Ti97–I131", "O121–C127"]}, "outcome": "One saddle was found on the path.", "values": [{"quantity": "barrier", "definition": "The energy of the saddle less that of the path's start.", "eV": {"r²SCAN+rVV10": 1.99, "HSE06-D3(BJ)": 2.22, "rev-vdW-DF2": 1.92, "RPBE": 2.18}, "agreement": "The slab's 3 methods with dispersion span 0.30 eV, or 15% of r²SCAN+rVV10's value.", "zero_point_term_to_add_eV": {"r²SCAN+rVV10": -0.02}}, {"quantity": "saddle's energy from the gas", "definition": "The energy of the saddle less that of the reactants apart. It's negative where the saddle lies below the gas's level.", "eV": {"r²SCAN+rVV10": 1.35, "HSE06-D3(BJ)": 1.48, "rev-vdW-DF2": 1.41, "RPBE": 2.36}, "agreement": "The slab's 3 methods with dispersion agree on the sign, and span 0.13 eV, or 10% of r²SCAN+rVV10's value. RPBE, without dispersion, has the same sign as r²SCAN+rVV10.", "zero_point_term_to_add_eV": {"r²SCAN+rVV10": -0.01}}, {"quantity": "reverse barrier", "definition": "The energy of the saddle less that of the path's end.", "eV": {"r²SCAN+rVV10": 3.41, "HSE06-D3(BJ)": 3.6, "rev-vdW-DF2": 3.11, "RPBE": 2.93}, "agreement": "The slab's 3 methods with dispersion span 0.49 eV, or 14% of r²SCAN+rVV10's value.", "zero_point_term_to_add_eV": {"r²SCAN+rVV10": -0.06}}, {"quantity": "largest rise", "definition": "Each method's own largest rise from one state to a later one, between the reactants and the products, among the states that it calculated. In r²SCAN+rVV10 it's from the path's start to the saddle.", "eV": {"r²SCAN+rVV10": 1.99, "HSE06-D3(BJ)": 2.22, "rev-vdW-DF2": 1.92, "RPBE": 2.36}, "agreement": "The slab's 3 methods with dispersion span 0.30 eV, or 15% of r²SCAN+rVV10's value.", "zero_point_term_to_add_eV": {"r²SCAN+rVV10": -0.02}}, {"quantity": "adsorption energy", "definition": "The energy of the path's start less that of the reactants apart. It's negative where the gas binds, before it reacts. Only places near the reacting sites were searched.", "eV": {"r²SCAN+rVV10": -0.64, "HSE06-D3(BJ)": -0.74, "rev-vdW-DF2": -0.51, "RPBE": 0.18}, "agreement": "The slab's 3 methods with dispersion agree on the sign, and span 0.23 eV, or 36% of r²SCAN+rVV10's value. RPBE, without dispersion, has the opposite sign to r²SCAN+rVV10.", "zero_point_term_to_add_eV": {"r²SCAN+rVV10": 0.01}}, {"quantity": "reaction energy", "definition": "The energy of the path's end less that of the reactants apart. It's negative where the step releases energy. The product is the minimum in which this path ends, and may not be the lowest.", "eV": {"r²SCAN+rVV10": -2.05, "HSE06-D3(BJ)": -2.12, "rev-vdW-DF2": -1.69, "RPBE": -0.57}, "agreement": "The slab's 3 methods with dispersion agree on the sign, and span 0.43 eV, or 21% of r²SCAN+rVV10's value. RPBE, without dispersion, has the same sign as r²SCAN+rVV10.", "zero_point_term_to_add_eV": {"r²SCAN+rVV10": 0.05}}], "rate_constants": {"about": "log₁₀ of rates in s⁻¹ over one saddle at one site, by harmonic transition-state theory. Each takes its method's energies, and r²SCAN+rVV10's quantum vibrations of the atoms that the zero-point terms cover, with those under 50 cm⁻¹ raised to that. The spread is that of the methods with dispersion. It isn't the whole error, since tunnelling, other paths, anharmonic motion and the other atoms' entropy are left out. None is given where a barrier is too low for the theory, or from a molecule that the method binds by under 3kT. They haven't been checked against measurements, and aren't rates of growth or etching.", "tables": [{"of": "From the gas over the saddle. It's for a free site and an ideal gas at 1 Torr, and holds while adsorbed molecules mostly desorb again. None is given where they would mostly fill the site.", "rates": [{"celsius": 25, "log10_per_second": {"r²SCAN+rVV10": -22.4, "HSE06-D3(BJ)": null, "rev-vdW-DF2": -23.5, "RPBE": -39.4}}, {"celsius": 250, "log10_per_second": {"r²SCAN+rVV10": -12.1, "HSE06-D3(BJ)": -13.3, "rev-vdW-DF2": -12.7, "RPBE": -21.9}, "spread_in_decades": 1.2}, {"celsius": 600, "log10_per_second": {"r²SCAN+rVV10": -6.5, "HSE06-D3(BJ)": -7.2, "rev-vdW-DF2": -6.9, "RPBE": -12.3}, "spread_in_decades": 0.7}]}, {"of": "From the path's start over the saddle. The molecule can desorb instead, so this doesn't rank gases by how readily they react.", "rates": [{"celsius": 25, "log10_per_second": {"r²SCAN+rVV10": -20.9, "HSE06-D3(BJ)": -24.7, "rev-vdW-DF2": -19.8, "RPBE": null}, "spread_in_decades": 4.9}, {"celsius": 250, "log10_per_second": {"r²SCAN+rVV10": -6.5, "HSE06-D3(BJ)": -8.7, "rev-vdW-DF2": -5.9, "RPBE": null}, "spread_in_decades": 2.8}, {"celsius": 600, "log10_per_second": {"r²SCAN+rVV10": 1.2, "HSE06-D3(BJ)": -0.1, "rev-vdW-DF2": 1.5, "RPBE": null}, "spread_in_decades": 1.6}]}, {"of": "Backwards from the path's end over the saddle.", "rates": [{"celsius": 25, "log10_per_second": {"r²SCAN+rVV10": -43.5, "HSE06-D3(BJ)": -46.8, "rev-vdW-DF2": -38.5, "RPBE": -35.6}, "spread_in_decades": 8.3}, {"celsius": 250, "log10_per_second": {"r²SCAN+rVV10": -18.9, "HSE06-D3(BJ)": -20.8, "rev-vdW-DF2": -16.1, "RPBE": -14.4}, "spread_in_decades": 4.7}, {"celsius": 600, "log10_per_second": {"r²SCAN+rVV10": -5.8, "HSE06-D3(BJ)": -6.9, "rev-vdW-DF2": -4.1, "RPBE": -3.1}, "spread_in_decades": 2.8}]}]}, "notes": ["A separate search over sites and conformers found no product of this equation alone that lies more than 0.05 eV below this path's."], "states": {"about": "All of these are r²SCAN+rVV10's, unless a key names another method. An atom's number is its place in the cell, and a bonded neighbour is any atom within about 1.3 times the sum of the covalent radii, which at a saddle can be a mere contact. Energies count from the surface before the step, with any arriving gas far away. An imaginary wavenumber is from DFT's curvature along a direction that the optimiser's model gave, so its size is a lower limit. Stiff vibrations are the harmonic ones above 1300 cm⁻¹, of the atoms around the reacting bonds alone. A slab's gap and edges are those of the whole thin slab at its k-points, surface states and underside included, so they aren't the material's own. Those points omit Γ, so they can overstate even the slab's gap, and serve only to compare states. Where a molecule has no bound empty level, its LUMO is a state of its box. The dipole is the whole cell's, and is positive where its positive end is on top.", "in_order": [{"state": "the surface before the step", "is": "a minimum", "bonded_neighbours_Å": {"Ti97": "O85 1.80, O109 1.94, O118 1.94, O114 1.94, O117 1.94", "O121": "Ti108 1.82, Ti103 1.82"}, "bader_charges_e": {"Ti97": 2.33, "O121": -1.04}, "gap_eV": {"r²SCAN+rVV10": 2.38, "HSE06-D3(BJ)": 3.51}, "band_edges_from_the_vacuum_eV": {"r²SCAN+rVV10": {"highest_filled": -7.6, "lowest_empty": -5.22}, "HSE06-D3(BJ)": {"highest_filled": -8.33, "lowest_empty": -4.82}}, "dipole_e_Å": -0.52}, {"state": "the arriving gas", "is": "a molecule of CIF₃", "lengths_Å": {"I131–C127": 2.16}, "bonded_neighbours_Å": {"C127": "F130 1.33, F129 1.33, F128 1.33, I131 2.16", "I131": "C127 2.16"}, "bader_charges_e": {"C127": 1.86, "I131": 0.13}, "homo_lumo_gap_eV": {"r²SCAN+rVV10": 4.68, "HSE06-D3(BJ)": 5.56}}, {"state": "the path's start", "is": "a minimum", "energy_eV": -0.64, "lengths_Å": {"I131–C127": 2.18, "Ti97–I131": 3.22, "O121–C127": 3.4}, "bonded_neighbours_Å": {"Ti97": "O85 1.83, O114 1.94, O109 1.94, O118 1.94, O117 1.95, I131 3.22", "O121": "Ti103 1.82, Ti108 1.82", "C127": "F129 1.32, F130 1.32, F128 1.33, I131 2.18", "I131": "C127 2.18, Ti97 3.22"}, "bader_charges_e": {"Ti97": 2.32, "O121": -1.04, "C127": 1.88, "I131": 0.15, "sum over the atoms from the gas": 0.05}, "gap_eV": {"r²SCAN+rVV10": 2.38, "HSE06-D3(BJ)": 3.51}, "dipole_e_Å": -0.38}, {"state": "the saddle", "is": "a saddle", "energy_eV": 1.35, "lengths_Å": {"I131–C127": 3.03, "Ti97–I131": 2.88, "O121–C127": 2.19}, "imaginary_wavenumber_per_cm": 239, "stiff_vibrations_per_cm": [1370], "bonded_neighbours_Å": {"Ti97": "O85 1.93, O114 1.94, O109 1.95, O117 1.95, O118 1.95, I131 2.88", "O121": "Ti108 1.88, Ti103 1.89", "C127": "F130 1.28, F129 1.29, F128 1.30", "I131": "Ti97 2.88"}, "bader_charges_e": {"Ti97": 2.31, "O121": -1.06, "C127": 2.31, "I131": -0.33, "sum over the atoms from the gas": 0.04}, "gap_eV": {"r²SCAN+rVV10": 1.13, "HSE06-D3(BJ)": 1.76}, "dipole_e_Å": -0.19}, {"state": "the path's end", "is": "a minimum", "energy_eV": -2.05, "lengths_Å": {"I131–C127": 4.24, "Ti97–I131": 2.61, "O121–C127": 1.3}, "stiff_vibrations_per_cm": [1322], "bonded_neighbours_Å": {"Ti97": "O118 1.95, O117 1.95, O109 1.96, O114 1.96, O85 2.31, I131 2.61", "O121": "C127 1.30, Ti103 2.16, Ti108 2.16", "C127": "O121 1.30, F130 1.32, F128 1.32, F129 1.46", "I131": "Ti97 2.61"}, "bader_charges_e": {"Ti97": 2.23, "O121": -1.3, "C127": 2.51, "I131": -0.4, "sum over the atoms from the gas": 0.13}, "gap_eV": {"r²SCAN+rVV10": 1.66, "HSE06-D3(BJ)": 2.44}, "dipole_e_Å": -0.75, "other_bonds_since_the_reactants": "Ti100–F129 formed, and O85–Ti97 parted"}]}, "structures": {"about": "Positions in Å of the reacting groups and the atoms that hold them, with the vacuum along +z. The minima and saddles are r²SCAN+rVV10's. The slab is periodic in its plane, so two bonded atoms may be printed a cell apart.", "the path's start": "O85 3.32 10.46 12.86; Ti97 3.34 10.44 14.69; Ti100 -0.49 15.67 14.64; Ti103 2.61 13.93 15.01; Ti108 0.23 12.18 15.01; O109 3.81 12.30 14.96; O114 1.42 10.54 14.97; O117 2.86 8.56 14.88; O118 5.27 10.33 14.89; O121 1.42 13.05 16.07; C127 2.38 11.34 18.86; F128 2.38 11.08 20.16; F129 2.81 12.58 18.67; F130 1.14 11.22 18.40; I131 3.69 9.92 17.85", "the saddle": "O85 3.33 10.45 12.86; Ti97 3.31 10.47 14.79; Ti100 -0.51 15.69 14.63; Ti103 2.63 13.97 14.94; Ti108 0.19 12.18 14.96; O109 3.81 12.35 14.84; O114 1.37 10.56 14.85; O117 2.84 8.59 14.93; O118 5.25 10.35 14.92; O121 1.46 13.01 16.07; C127 1.49 13.21 18.25; F128 2.29 13.13 19.27; F129 1.32 14.45 17.95; F130 0.40 12.54 18.38; I131 3.16 10.75 17.66", "the path's end": "O85 3.33 10.45 12.84; Ti97 3.35 10.43 15.14; Ti100 -0.44 15.59 14.70; Ti103 2.76 14.01 14.80; Ti108 0.11 12.07 14.80; O109 3.79 12.32 14.93; O114 1.41 10.58 14.93; O117 2.86 8.56 14.92; O118 5.28 10.33 14.92; O121 1.28 13.24 16.18; C127 0.84 13.85 17.24; F128 1.78 14.39 18.00; F129 0.00 15.00 16.89; F130 0.04 13.12 18.00; I131 3.32 10.46 17.75"}, "notes_on_the_results": {"doubts": ["Binding on this face swings with the number of layers. On the bare slab, split water is bound about 0.1 eV (8%) more strongly than the mean for six and seven layers, and NH₃ within 2% of it. The slab's highest filled level lies in its lower half, about 0.3 eV inside the upper half's gap."]}, "run_times": ["search for the step's paths with the learned potential PET-MAD and D3(BJ) (131 atoms): 1,183 s on 16 vCPUs (AMD EPYC).", "starts for a second search with the learned potential PET-MAD and D3(BJ) (131 atoms): 213 s on 8 vCPUs (AMD EPYC).", "searches for saddles and their ends with a learned potential, and not DFT (131 atoms): 42 s on one shared H100.", "single points on a second search's paths with the learned potential PET-MAD and D3(BJ) (131 atoms): 143 s on 4 vCPUs (AMD EPYC).", "r²SCAN+rVV10 relaxation, with the learned potential PET-MAD choosing the steps, 6 runs (126 to 131 atoms): 116 to 351 s each on 16 vCPUs (AMD EPYC, AMD EPYC 9755, Intel Xeon 6975P-C).", "r²SCAN+rVV10 single point, with a search for lower electronic states, 9 runs (126 to 131 atoms): 295 to 1,021 s each on 16 vCPUs (AMD EPYC, AMD EPYC 9755, Intel Xeon).", "r²SCAN+rVV10 relaxation of a molecule in the DFT code, with the learned potential PET-MAD choosing the steps (5 atoms): 33 s on 8 vCPUs (Intel Xeon).", "r²SCAN+rVV10 single point of a molecule in the DFT code, with a search for lower electronic states (5 atoms): 36 s on 8 vCPUs (Intel Xeon).", "r²SCAN+rVV10 search for saddles and their ends in the DFT code, with the learned potential PET-MAD choosing the steps (131 atoms): 4,543 s on 16 vCPUs (Intel Xeon).", "rev-vdW-DF2 single point of a molecule in the DFT code, with a search for lower electronic states (5 atoms): 27 s on 8 vCPUs (AMD EPYC).", "RPBE single point of a molecule in the DFT code, with a search for lower electronic states (5 atoms): 19 s on 8 vCPUs (AMD EPYC).", "HSE06-D3(BJ) single point of a molecule in the DFT code, with a search for lower electronic states (5 atoms): 36 s on 8 vCPUs (AMD EPYC).", "rev-vdW-DF2 single point, with a search for lower electronic states (126 atoms): 407 s on 16 vCPUs (Intel Xeon).", "RPBE single point, with a search for lower electronic states (126 atoms): 94 s on 16 vCPUs (AMD EPYC).", "HSE06-D3(BJ) single point, with a search for lower electronic states (126 atoms): 2,253 s on 16 vCPUs (Intel Xeon).", "rev-vdW-DF2 single points on 3 structures in the DFT code, with a search for lower electronic states (131 atoms): 881 s on 16 vCPUs (AMD EPYC).", "RPBE single points on 3 structures in the DFT code, with a search for lower electronic states (131 atoms): 1,123 s on 16 vCPUs (AMD EPYC).", "a run of the DFT code that needed more memory (131 atoms): 3,755 s on 16 vCPUs (Intel Xeon 6975P-C).", "HSE06-D3(BJ) single points on 3 structures in the DFT code, with a search for lower electronic states (131 atoms): 129 s on one H100.", "r²SCAN+rVV10 force constants by finite differences in the DFT code, 4 runs (126 to 131 atoms): 1,572 to 2,483 s each on 16 vCPUs (AMD EPYC, Intel Xeon, Intel Xeon 6975P-C).", "r²SCAN+rVV10 force constants by finite differences in the DFT code (5 atoms): 164 s on 8 vCPUs (AMD EPYC)."]}